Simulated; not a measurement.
{"formula": "LaBi3Mn4O12", "space_group": "Pm", "property": "band gap", "method": {"name": "HSE06, without phonons or spin–orbit coupling, but for the values that name the coupling", "program": "dft", "known_error": "In our tests on 44 magnetic insulators of 3d metals, HSE06 missed the measured gap, mostly an edge of absorption, by 0.7 eV on average, and was usually too wide."}, "notes": ["The least direct gap is taken within one spin.", "HSE06's band edges were sought on its k-mesh, at points where the ground state's bands lie at or near their edges, and where its own levels pointed to a narrower gap. So a place that symmetry doesn't fix is usually taken from those bands, and is only rough.", "HSE06 can hold up moments and open a false gap in a compound that is really a metal, as many with one d electron or a mixed valence are.", "That is with the moments along c, and is only an estimate, since a magnet's band edges may be other states in the two methods.", "Coordinates of k are in the reciprocal axes of the conventional cell.", "The remaining notes are on the crystal's structure and ground state.", "r²SCAN+U can choose the wrong magnetic order, or give one to a crystal that really has none."], "values": {"band_gap_eV": 1.6, "gap_type": "indirect", "valence_top_at": "near k = (0.24, 0, 0.09)", "conduction_bottom_at": "Γ", "least_direct_gap_eV": 1.65, "least_direct_gap_at": "near k = (0.19, 0, 0.02)", "band_gap_with_spin_orbit_eV": 1.6, "sizes_of_the_largest_moments_within_atomic_spheres_μB": {"Mn": 3.36}}, "structure": {"cell": {"a": 5.452, "b": 7.635, "c": 5.878, "beta": 90.28}, "sites": [["La", "1a", -0.0011, 0, -0.0049], ["Bi", "1a", 0.4787, 0, 0.4999], ["Bi", "1b", 0.4939, 0.5, 0.3665], ["Bi", "1b", 0.9777, 0.5, 0.8662], ["Mn", "2c", 0.4858, 0.252, 0.9324], ["Mn", "2c", 0.9862, 0.2506, 0.4349], ["O", "1a", 0.5635, 0, 0.9087], ["O", "1a", 0.8899, 0, 0.4121], ["O", "1b", 0.0803, 0.5, 0.46], ["O", "1b", 0.3894, 0.5, 0.9672], ["O", "2c", 0.1975, 0.2133, 0.751], ["O", "2c", 0.2724, 0.2048, 0.2533], ["O", "2c", 0.6976, 0.2928, 0.6153], ["O", "2c", 0.7745, 0.2936, 0.1138]], "relaxed_in": "r²SCAN+U (U = 1.7 eV on Mn)", "starting_structure": "a calculated one from the Alexandria database"}, "ground_state": {"method": "r²SCAN+U", "program": "dft", "energy_above_hull_meV_per_atom": 27, "band_gap_eV": 0.29, "band_gap_with_spin_orbit_eV": 0.28, "magnetic_order": "ferromagnetic"}, "notes_on_the_results": {"notes": ["Both edges belong to the majority spin.", "Spin–orbit coupling doesn't change the gap in r²SCAN+U on this structure, and so is taken not to change HSE06's.", "The coupling changes the ground state's gap by at most a third, and on average narrows its direct gaps by under a third of the least one, so the bands are taken not to be inverted by it.", "The remaining notes are on the crystal's structure and ground state.", "The gap depends on the magnetic order: on the k-points of the final runs in r²SCAN+U, an order with opposed spins at +11.2 meV per Mn has a gap about 1.0 eV wider than the given order's."]}, "run_times": {"this_property": ["HSE06 single point with band energies, 3 runs (20 atoms, 36 k-points, spin-polarised): from 74 s (bands at 8 k-points) to 1.9 min (bands at 14 k-points) on 16 vCPUs (AMD EPYC), summing to 4.4 min."]}}